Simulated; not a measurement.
{"material": "amorphous SiO₂/largely crystalline HfO₂ with an oxide layer of 75% Po and 25% In", "family": "dipole layers between amorphous silica and largely crystalline hafnia", "design": {"dopant": "Po", "codopant": "In", "share": 25}, "added_cations_1e14_per_cm2": {"In": 1.81, "Po": 5.44}, "method": "Learned potentials made this structure. NEP89 quenched the two films, and PET-MAD relaxed them, and then, with every mass set to 25 u, melted the middle of the stack at 5000 K, held it at 3200 K for 4.5 ps, cooled it to 1400 K in 9 ps and then to 100 K, and relaxed it. r²SCAN at 500 eV (PAW, Γ point, dipole correction) then relaxed it for up to 12 steps, towards 0.12 eV/Å. Atoms tagged 0 stayed where the potentials put them, and those tagged 2 moved as one body. The undoped stacks' and crystalline oxides' values were calculated beforehand in the DFT code, with the same PAW files. A threshold shift is the vacuum step of a blank, which is the same stack with a layer of HfO₂, less this stack's.", "check_against_measurements": "This method missed its check: for six elements, differences between mean shifts were 0.32 V off, where 0.25 was allowed and predicting no change gives 0.44. That supports a large change's direction, and not its size. The other quantities are unchecked. No measured shift was compared for In. No measured shift was compared for Po.", "limits": "There is no silicon channel, gate metal or fixed charge, and the layer was put at the interface by hand. The potentials have no explicit long-range electrostatics. PET-MAD's energies favour large dipoles more than r²SCAN's do, so it probably exaggerates differences between layers. The slab's free faces can set its gap. The melt's height is fixed by an assumed volume for each oxide, which the added thickness mostly repeats.", "note": "This is one small glass. Its step scatters from glass to glass by 0.6 to 1.2 V, depending on the layer, so only the mean of many is a prediction. A state's shares are as the DFT code divides it among the atoms, and another division would give other shares.", "zero_of_the_shifts": "The blank only adds HfO₂ to HfO₂, which should shift nothing, yet its vacuum step lies 0.26 ± 0.05 V from that of the stack with no layer, for an unknown cause. So the zero of these shifts is unsure by about that much, and those from the blank were mostly more negative than the measured ones.", "threshold_shift_of_all_cells_V": {"mean": -0.716, "standard_error": 0.068, "cells": 125, "mean_from_the_stack_with_no_layer": -0.455}, "r2SCAN": {"vacuum_step_hafnia_less_silica_eV": -1.2, "slab_gap_eV": 2.676, "highest_filled_state_shares": {"Si": 0.0, "O": 0.95, "Hf": 0.04, "Po": 0.01, "In": 0.0}, "lowest_empty_state_shares": {"Si": 0.04, "O": 0.48, "Hf": 0.0, "Po": 0.48, "In": 0.0}, "threshold_shift_V": -0.493, "largest_force_left_eV_per_angstrom": 0.282, "dopants": {"In": {"effective_coordination_number": 5.71, "oxygen_bond_angstrom": 2.169, "share_of_its_oxygens_on_Si": 0.3, "share_of_its_oxygens_on_Hf": 0.4}, "Po": {"effective_coordination_number": 3.53, "oxygen_bond_angstrom": 2.059, "share_of_its_oxygens_on_Si": 0.41, "share_of_its_oxygens_on_Hf": 0.18}}, "Si_O_Si_bridges": 41, "oxygens_on_one_Si": 14, "O_O_bonds": 0}, "structure_from_the_learned_potentials": {"cell_angstrom": [10.5, 10.5, 30.0], "elements": "Si O O O O O Si O O O O O Si Si O Si O O O Si O O O Si O Si Si Si O O Si Si O Si Si Si O O O Si Si O Si O O Si O O O O O Si O Si O O O O Si O Si O Si O O O O O O O O O O O O O O O Hf Hf O O O O O Hf Hf Hf Hf O O O O O O O Hf O Hf Hf O Hf O Hf Hf O O O O O Hf O O O O O O Hf O O O Hf O O Hf Hf O Hf O O Hf O Hf Hf O Hf O O O O O O Hf Hf Po O O O Po Po O O O O Po O Po O O O In O In O O O Po", "tags": "11011111001111111000010010000111011000100000100000101010101000101110011111122212122121211121221121222221222111211212211212111112221221221112221111111111111111111111111", "positions_angstrom": [[0.641, 1.077, 11.721], [7.662, 6.32, 12.172], [5.498, 1.942, 8.053], [5.545, 7.757, 12.259], [5.054, 1.054, 12.55], [3.792, 7.353, 10.291], [2.478, 6.604, 9.748], [9.086, 2.971, 15.473], [8.62, 5.064, 6.954], [3.021, 6.167, 8.26], [2.303, 1.046, 11.899], [1.39, 3.942, 12.92], [4.923, 8.304, 10.849], [6.546, 0.62, 13.095], [0.002, 1.531, 13.102], [6.566, 10.326, 15.974], [5.419, 5.065, 12.514], [2.45, 4.68, 6.051], [6.457, 4.384, 8.282], [3.416, 8.642, 6.514], [3.221, 0.674, 7.693], [8.198, 5.885, 9.5], [1.993, 8.897, 7.31], [6.089, 3.212, 7.231], [3.025, 5.805, 13.861], [8.752, 9.887, 7.576], [2.376, 6.126, 6.745], [6.188, 8.374, 8.065], [5.011, 3.895, 6.228], [4.019, 1.635, 10.17], [7.558, 2.569, 15.098], [3.847, 0.697, 11.477], [9.232, 0.253, 6.276], [8.689, 6.334, 10.94], [6.438, 5.362, 15.725], [0.744, 7.982, 7.837], [3.233, 3.182, 8.046], [9.786, 8.64, 7.748], [1.16, 7.54, 9.374], [7.53, 5.58, 8.069], [8.826, 3.444, 6.855], [0.48, 1.343, 7.894], [0.002, 1.269, 6.334], [3.533, 9.895, 5.484], [2.139, 5.562, 10.935], [3.462, 3.5, 6.447], [7.404, 2.807, 6.383], [4.726, 8.61, 7.448], [8.807, 0.345, 8.895], [3.287, 2.171, 5.54], [0.906, 1.193, 16.658], [3.953, 1.818, 8.595], [3.478, 0.063, 18.758], [2.821, 0.724, 6.087], [7.134, 1.376, 16.151], [9.991, 2.781, 5.927], [6.572, 10.054, 14.346], [9.069, 2.975, 8.397], [6.223, 6.39, 12.895], [6.768, 6.92, 7.647], [9.789, 1.638, 8.954], [0.836, 6.633, 6.907], [4.467, 0.71, 17.587], [7.237, 9.408, 7.402], [4.106, 9.67, 11.129], [0.026, 1.83, 10.4], [0.162, 10.001, 11.436], [3.229, 7.18, 5.833], [1.272, 0.677, 5.573], [9.04, 7.97, 10.823], [7.438, 10.388, 11.898], [6.069, 8.502, 9.697], [7.334, 9.288, 16.902], [8.819, 5.398, 20.778], [3.634, 1.976, 20.77], [9.986, 5.413, 24.467], [1.929, 5.419, 24.506], [7.497, 3.671, 22.698], [1.735, 1.671, 18.425], [0.781, 0.164, 24.087], [4.895, 5.452, 16.221], [10.024, 3.663, 22.509], [1.93, 8.913, 24.506], [6.371, 7.111, 18.764], [4.731, 5.425, 24.448], [10.085, 0.051, 20.366], [3.362, 8.918, 22.971], [10.282, 3.611, 20.324], [2.329, 5.473, 19.159], [3.612, 9.001, 20.854], [4.732, 1.924, 24.449], [0.851, 10.289, 18.718], [10.023, 7.165, 22.51], [4.772, 7.17, 22.489], [0.855, 5.34, 20.604], [7.59, 5.489, 16.852], [8.614, 5.421, 22.994], [6.096, 5.442, 20.576], [8.614, 1.921, 22.994], [0.782, 7.166, 24.088], [7.499, 7.173, 22.698], [6.022, 0.173, 24.081], [4.731, 8.922, 24.445], [2.237, 8.788, 19.267], [0.783, 3.665, 24.088], [2.243, 0.165, 22.688], [4.771, 3.668, 22.493], [3.504, 1.94, 17.198], [8.86, 1.945, 20.873], [3.572, 5.406, 20.851], [6.024, 3.672, 24.081], [3.777, 4.112, 18.658], [8.534, 0.197, 18.971], [7.171, 5.423, 24.511], [6.081, 9.142, 20.177], [2.246, 3.668, 22.691], [9.986, 8.921, 24.466], [7.633, 8.748, 18.878], [0.778, 1.77, 20.264], [1.933, 1.914, 24.506], [1.074, 7.156, 18.888], [6.024, 7.173, 24.078], [8.901, 3.605, 18.831], [0.83, 8.868, 20.751], [5.047, 7.229, 20.328], [7.528, 5.406, 19.051], [1.283, 3.663, 15.811], [3.363, 1.918, 22.974], [7.174, 1.924, 24.516], [7.495, 0.174, 22.699], [4.92, 3.717, 20.307], [7.171, 8.924, 24.512], [3.362, 5.42, 22.974], [4.874, 0.338, 20.442], [2.243, 7.168, 22.686], [8.613, 8.924, 22.992], [1.166, 3.661, 18.656], [6.201, 1.928, 20.762], [6.392, 3.663, 18.824], [4.77, 0.171, 22.492], [9.991, 1.915, 24.462], [10.022, 0.161, 22.507], [10.186, 7.107, 20.391], [7.543, 2.02, 19.27], [9.076, 9.219, 12.388], [9.919, 5.404, 11.349], [9.904, 5.503, 14.395], [7.35, 1.924, 13.609], [0.77, 9.57, 16.055], [3.572, 4.075, 12.836], [2.321, 5.758, 16.906], [6.527, 6.478, 14.498], [5.763, 0.945, 18.525], [8.892, 7.139, 18.808], [10.06, 4.659, 16.199], [1.321, 7.682, 14.954], [3.154, 7.16, 15.706], [4.954, 10.339, 16.33], [6.575, 3.837, 15.131], [1.758, 10.396, 14.555], [1.385, 1.997, 14.598], [3.598, 7.205, 18.969], [3.473, 3.94, 16.481], [8.792, 8.837, 20.787], [3.482, 2.934, 14.559], [2.409, 8.84, 17.056], [0.836, 5.875, 12.79]]}, "structure_after_r2SCAN": {"cell_angstrom": [10.5, 10.5, 30.0], "elements": "Si O O O O O Si O O O O O Si Si O Si O O O Si O O O Si O Si Si Si O O Si Si O Si Si Si O O O Si Si O Si O O Si O O O O O Si O Si O O O O Si O Si O Si O O O O O O O O O O O O O O O Hf Hf O O O O O Hf Hf Hf Hf O O O O O O O Hf O Hf Hf O Hf O Hf Hf O O O O O Hf O O O O O O Hf O O O Hf O O Hf Hf O Hf O O Hf O Hf Hf O Hf O O O O O O Hf Hf Po O O O Po Po O O O O Po O Po O O O In O In O O O Po", "tags": "11011111001111111000010010000111011000100000100000101010101000101110011111122212122121211121221121222221222111211212211212111112221221221112221111111111111111111111111", "positions_angstrom": [[0.486, 1.089, 11.752], [7.501, 6.356, 12.11], [5.498, 1.942, 8.053], [5.506, 7.999, 12.189], [4.868, 1.189, 12.502], [3.759, 7.417, 10.27], [2.468, 6.621, 9.736], [8.799, 3.258, 15.327], [8.62, 5.064, 6.954], [3.021, 6.167, 8.26], [2.144, 1.08, 11.85], [1.147, 4.091, 12.876], [4.84, 8.444, 10.774], [6.405, 0.875, 12.936], [-0.166, 1.583, 13.116], [6.281, 10.61, 15.767], [5.162, 5.318, 12.343], [2.45, 4.68, 6.051], [6.457, 4.384, 8.282], [3.416, 8.642, 6.514], [3.221, 0.674, 7.693], [8.179, 5.899, 9.486], [1.993, 8.897, 7.31], [6.089, 3.212, 7.231], [2.805, 6.031, 13.73], [8.752, 9.887, 7.576], [2.376, 6.126, 6.745], [6.188, 8.374, 8.065], [5.011, 3.895, 6.228], [3.915, 1.754, 10.172], [7.279, 2.857, 14.93], [3.689, 0.786, 11.442], [9.232, 0.253, 6.276], [8.568, 6.438, 10.919], [6.108, 5.614, 15.593], [0.744, 7.982, 7.837], [3.233, 3.182, 8.046], [9.786, 8.64, 7.748], [1.144, 7.548, 9.374], [7.53, 5.58, 8.069], [8.826, 3.444, 6.855], [0.48, 1.343, 7.894], [0.002, 1.269, 6.334], [3.533, 9.895, 5.484], [2.141, 5.589, 10.921], [3.462, 3.5, 6.447], [7.404, 2.807, 6.383], [4.726, 8.61, 7.448], [8.807, 0.345, 8.895], [3.287, 2.171, 5.54], [0.686, 1.578, 16.524], [3.953, 1.818, 8.595], [3.18, 0.202, 18.427], [2.821, 0.724, 6.087], [6.842, 1.657, 15.966], [9.991, 2.781, 5.927], [6.494, 10.295, 14.163], [9.069, 2.975, 8.397], [6.049, 6.563, 12.778], [6.768, 6.92, 7.647], [9.789, 1.638, 8.954], [0.836, 6.633, 6.907], [4.107, 0.955, 17.295], [7.237, 9.408, 7.402], [3.986, 9.79, 11.008], [-0.047, 1.846, 10.413], [-0.045, 10.022, 11.529], [3.229, 7.18, 5.833], [1.272, 0.677, 5.573], [8.789, 8.096, 10.77], [7.319, 10.671, 11.737], [6.034, 8.591, 9.674], [6.99, 9.549, 16.697], [8.226, 5.736, 20.515], [2.95, 2.241, 20.221], [9.338, 5.766, 24.194], [1.28, 5.772, 24.233], [6.848, 4.024, 22.425], [1.502, 2.18, 18.53], [0.132, 0.517, 23.814], [4.593, 5.757, 16.12], [9.375, 4.016, 22.237], [1.282, 9.266, 24.234], [5.847, 7.479, 18.539], [4.082, 5.778, 24.175], [9.59, 0.451, 20.132], [2.713, 9.271, 22.699], [9.671, 4.001, 20.1], [1.769, 5.846, 18.923], [3.039, 9.34, 20.6], [4.084, 2.277, 24.177], [0.554, 10.832, 18.645], [9.374, 7.518, 22.237], [4.123, 7.523, 22.217], [0.278, 5.714, 20.359], [7.267, 5.771, 16.696], [7.966, 5.774, 22.721], [5.506, 5.772, 20.306], [7.965, 2.274, 22.721], [0.133, 7.519, 23.816], [6.851, 7.526, 22.426], [5.373, 0.526, 23.809], [4.082, 9.275, 24.173], [1.711, 9.146, 19.028], [0.134, 4.018, 23.816], [1.594, 0.518, 22.416], [4.122, 4.021, 22.221], [3.218, 2.25, 17.02], [8.248, 2.316, 20.613], [2.987, 5.756, 20.58], [5.375, 4.025, 23.808], [3.147, 4.376, 18.437], [8.102, 0.558, 18.717], [6.522, 5.776, 24.238], [5.554, 9.453, 20.018], [1.597, 4.021, 22.419], [9.338, 9.274, 24.193], [7.126, 9.104, 18.696], [0.223, 2.232, 20.168], [1.284, 2.267, 24.233], [0.539, 7.518, 18.638], [5.375, 7.526, 23.806], [8.36, 3.935, 18.548], [0.253, 9.219, 20.487], [4.488, 7.569, 20.084], [6.98, 5.759, 18.805], [0.994, 4.016, 15.653], [2.714, 2.27, 22.702], [6.525, 2.277, 24.243], [6.847, 0.527, 22.427], [4.376, 4.06, 20.036], [6.522, 9.277, 24.239], [2.713, 5.773, 22.701], [4.379, 0.609, 20.162], [1.594, 7.521, 22.414], [7.965, 9.276, 22.72], [0.584, 4.038, 18.432], [5.566, 2.28, 20.47], [5.832, 3.995, 18.561], [4.121, 0.524, 22.22], [9.342, 2.268, 24.19], [9.373, 0.514, 22.234], [9.635, 7.478, 20.148], [7.013, 2.353, 18.994], [8.753, 9.345, 12.312], [9.845, 5.619, 11.358], [9.643, 5.79, 14.386], [7.135, 2.221, 13.432], [0.495, 10.181, 15.792], [3.313, 4.376, 12.576], [1.891, 6.118, 16.685], [6.267, 6.701, 14.37], [5.419, 1.128, 18.253], [8.361, 7.5, 18.579], [9.747, 4.85, 16.17], [1.033, 8.009, 14.616], [2.718, 7.553, 15.577], [4.648, 10.643, 16.002], [6.266, 4.096, 14.983], [1.835, 10.788, 14.508], [1.291, 2.377, 14.429], [3.082, 7.546, 18.694], [3.16, 4.269, 16.27], [8.234, 9.217, 20.536], [3.298, 3.273, 14.369], [1.88, 9.156, 16.854], [0.617, 6.051, 12.917]]}, "run_times": ["melt and quench of 2 cells with the learned potential PET-MAD, 64 runs (167 atoms): 2,156 to 4,934 s each on 4 vCPUs (AMD EPYC, Intel Xeon).", "r²SCAN relaxation, 125 runs (167 atoms): 555 to 2,486 s each on 16 vCPUs (AMD EPYC, Intel Xeon).", "HSE06 single point, 4 runs (167 atoms): 668 to 1,699 s each on 16 vCPUs (AMD EPYC, Intel Xeon)."]}